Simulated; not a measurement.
{"material": "amorphous Ge₁₈Te₈₂", "family": "selector and phase-change alloys", "design": {"base": "Te", "second": "Ge", "second_percent": 18, "third": null, "third_percent": 0, "fourth": null, "fourth_percent": 0}, "nominal_atomic_percent": {"Ge": 18.0, "Te": 82.0}, "method": "One cell of this glass, which learned potentials quenched from the melt and DFT then relaxed. One cell's values scatter about the glass's. The melts were cooled under a load, which was chosen to bring six trial glasses near their measured densities. So fast a quench leaves more disorder than a real glass has, and the composition may really crystallise or unmix. VASP then calculated the cells in r²SCAN+rVV10 at one k-point, without spin. A cell counts as relaxed if no force is over 0.15 eV/Å. A learned potential proposes how the ions follow a strain or a field, and directions in which it slides are pinned. That can leave one cell's modulus a fifth too high. The moduli are Voigt's averages, an upper bound. Neighbours are counted within 0.4 Å of the sum of their covalent radii but not across four-membered rings, and their means are over the atoms. The mean bond length averages each kind of bond's median. The formation energy is from the elements' crystals and molecules, whose runs had their own cutoff and k-meshes, with no correction. The electrons' responses are plain r²SCAN's. The spectrum is of independent electrons on a finer mesh, with the empty bands raised by HSE06's shift. Tauc's line is fitted where α is 100,000 to 400,000 per cm. The index is at 1550 nm, from that spectrum alone. The index leaves out the defects' absorption, below the Tauc gap or under 0.25 eV in r²SCAN. A nearly gapless cell's index can be a fifth from the others'.", "check_against_measurements": {"summary": "Against measurements on chalcogenide films and glasses, this method's mean error, and its root-mean-square error in a change, were: density 3% low and 4% (32 cases, and 1 with no value); Young's modulus 14% low and 20% (32 cases); index 7% high and 11% (18 cases); dielectric constant κ 4% high and 24% (8 cases, and 2 with no value); Tauc gap 22% low and 29% (27 cases). Over amorphous materials of all sorts, they were 1% high and 2% for 50 bond lengths, and 1% high and 13% for 53 coordination numbers. Between like materials the Tauc gap did no better than predicting no change. There were too few cases to judge dielectric constant κ. No formation energy or thermal conductivity was compared.", "properties": {"density": {"bar": "met", "least_change_taken_as_resolved": "10%"}, "Young's modulus": {"bar": "missed, with an error in a change of 20%, against a bar of 13% and 44% for predicting no change", "least_change_taken_as_resolved": "22%"}, "refractive index": {"bar": "missed, with an error in a change of 11%, against a bar of 3.5% and 22% for predicting no change", "least_change_taken_as_resolved": "13%"}, "mean bond length": {"bar": "missed, with an error in a change of 2.7% among films, against a bar of 2% and 22% for predicting no change", "least_change_taken_as_resolved": "4%"}, "mean coordination number": {"bar": "missed, with an error in a change of 13% (15% among films), against a bar of 10% and 69% for predicting no change", "least_change_taken_as_resolved": "17%"}}, "failed": {"Tauc gap, between like materials": "an error in a change of 29%, against a bar of 9% and 24% for predicting no change"}}, "atoms_in_the_cell": {"Ge": 18, "Te": 82}, "density_g_per_cm3": 5.551, "youngs_modulus_gpa": 23.062, "mean_coordination": 2.52, "mean_bond_length_angstrom": 2.743, "formation_energy_ev_per_atom": 0.077, "bulk_modulus_gpa": 16.623, "shear_modulus_gpa": 9.088, "failures": [], "structure_from_the_learned_potential": {"cubic_cell_side_angstrom": 15.161, "positions_angstrom": {"Ge": [[3.473, 10.153, 12.391], [8.465, 3.344, 8.315], [14.414, 13.921, 10.954], [0.21, 9.789, 11.125], [2.525, 13.311, 2.98], [12.324, 12.192, 8.345], [8.814, 14.273, 1.579], [7.698, 14.434, 13.082], [3.882, 6.646, 13.458], [0.403, 10.297, 2.972], [0.208, 4.692, 13.677], [11.809, 9.397, 2.632], [6.926, 4.071, 11.153], [8.992, 9.993, 5.572], [12.145, 6.784, 14.69], [0.785, 0.111, 0.473], [6.064, 9.309, 3.089], [5.695, 6.081, 1.311]], "Te": [[0.162, 14.365, 2.809], [15.073, 6.46, 8.655], [5.04, 8.218, 11.623], [7.977, 14.742, 3.969], [7.197, 2.37, 3.704], [1.363, 13.233, 14.122], [6.352, 11.909, 3.268], [4.999, 11.57, 14.033], [5.011, 4.168, 13.025], [8.64, 6.989, 13.006], [13.675, 11.745, 12.195], [13.403, 4.795, 11.777], [9.397, 2.073, 6.185], [5.833, 2.349, 9.511], [11.746, 5.327, 3.056], [10.066, 8.972, 11.732], [10.939, 4.467, 9.067], [4.261, 7.369, 6.281], [8.073, 7.972, 4.201], [11.809, 2.142, 7.678], [4.435, 14.588, 1.741], [4.361, 4.593, 8.691], [7.749, 6.338, 10.176], [7.817, 0.883, 15.149], [6.182, 5.34, 3.747], [10.123, 5.718, 5.244], [6.159, 8.568, 0.598], [12.761, 14.879, 5.678], [11.726, 1.145, 3.507], [8.458, 0.555, 10.906], [0.966, 4.126, 7.217], [8.125, 11.884, 0.827], [7.138, 5.41, 7.361], [7.264, 10.717, 10.788], [14.566, 6.497, 0.38], [14.054, 1.816, 14.959], [2.5, 11.06, 1.641], [5.285, 14.61, 5.973], [9.038, 2.997, 12.197], [8.465, 12.851, 9.407], [14.191, 4.291, 5.173], [11.474, 14.197, 1.736], [13.62, 10.691, 1.298], [2.345, 11.427, 10.443], [12.506, 9.663, 7.746], [3.632, 8.9, 4.093], [5.182, 13.901, 12.567], [0.736, 7.758, 3.459], [12.633, 7.881, 12.349], [4.522, 14.193, 8.614], [13.197, 7.814, 4.276], [2.243, 0.668, 8.644], [14.658, 13.424, 8.388], [12.409, 6.108, 7.267], [12.157, 0.068, 14.042], [1.652, 1.369, 5.948], [2.952, 1.55, 0.77], [10.325, 8.135, 0.816], [1.352, 15.044, 12.036], [12.449, 0.534, 11.075], [9.791, 9.21, 7.937], [6.485, 9.37, 8.446], [3.069, 4.596, 3.703], [9.345, 12.477, 13.441], [14.516, 2.437, 10.626], [10.779, 11.31, 4.198], [4.4, 2.044, 5.051], [3.161, 5.649, 0.93], [0.551, 8.889, 7.279], [1.718, 6.326, 11.965], [0.714, 3.078, 3.258], [2.788, 12.787, 5.517], [6.712, 11.202, 6.186], [2.406, 3.802, 10.748], [9.916, 3.634, 1.584], [11.404, 4.225, 14.43], [10.566, 13.522, 6.887], [1.361, 9.204, 13.61], [11.127, 12.282, 10.682], [7.125, 4.547, 14.913], [3.172, 9.192, 8.157], [0.186, 11.513, 5.294]]}}, "structure_relaxed_by_dft": {"cubic_cell_side_angstrom": 15.213, "positions_angstrom": {"Ge": [[3.529, 10.132, 12.439], [8.544, 3.489, 8.428], [14.501, 13.964, 11.046], [0.225, 9.894, 11.167], [2.532, 13.331, 2.998], [12.318, 12.349, 8.477], [8.864, 14.358, 1.6], [7.745, 14.376, 13.075], [3.819, 6.551, 13.344], [0.476, 10.255, 2.865], [0.3, 4.484, 13.544], [11.915, 9.438, 2.663], [6.868, 4.034, 11.13], [8.981, 10.049, 5.697], [12.241, 6.698, 14.78], [0.785, 0.157, 0.473], [6.154, 9.392, 3.128], [5.606, 6.153, 1.193]], "Te": [[0.155, 14.342, 2.776], [14.871, 6.507, 8.619], [5.071, 8.184, 11.574], [8.085, 15.092, 3.935], [7.019, 2.63, 3.491], [1.506, 13.4, 14.133], [6.453, 11.989, 3.43], [5.09, 11.525, 14.083], [4.764, 4.034, 12.849], [8.654, 7.167, 13.11], [13.802, 11.835, 12.361], [13.465, 4.744, 11.761], [9.807, 2.443, 6.19], [5.782, 2.389, 9.375], [11.762, 4.81, 3.1], [10.22, 8.987, 11.711], [10.969, 4.748, 9.171], [4.152, 7.304, 6.251], [8.136, 8.054, 4.216], [12.007, 2.365, 8.121], [4.43, 14.74, 1.866], [4.653, 4.863, 8.68], [7.956, 6.352, 10.422], [8.043, 0.855, 15.05], [5.929, 5.37, 3.683], [9.97, 5.086, 5.214], [6.331, 8.64, 0.635], [12.897, 14.958, 5.679], [11.981, 1.089, 3.475], [8.441, 0.473, 10.88], [0.83, 4.104, 7.489], [8.173, 11.887, 1.017], [7.287, 5.563, 7.351], [7.467, 10.729, 10.969], [14.655, 6.107, 0.328], [14.009, 1.782, 15.035], [2.568, 11.119, 1.557], [5.385, 14.769, 5.891], [8.948, 2.89, 12.225], [8.587, 12.818, 9.452], [14.259, 4.154, 5.2], [11.537, 14.126, 1.774], [13.702, 10.697, 1.241], [2.404, 11.49, 10.538], [12.444, 9.812, 7.908], [3.719, 8.86, 4.029], [5.199, 13.896, 12.656], [0.625, 7.676, 3.318], [12.743, 7.76, 12.444], [4.734, 14.302, 8.551], [13.37, 8.173, 4.484], [2.374, 0.627, 8.701], [14.749, 13.42, 8.484], [12.382, 6.187, 7.203], [12.18, 15.116, 14.212], [1.799, 1.372, 6.041], [2.915, 1.647, 0.969], [10.461, 8.078, 0.914], [1.38, 15.181, 12.04], [12.382, 0.322, 11.169], [9.764, 9.227, 8.063], [6.318, 9.579, 8.692], [2.946, 4.712, 3.891], [9.276, 12.335, 13.558], [14.209, 2.349, 10.346], [10.841, 11.297, 4.292], [4.483, 2.296, 5.295], [3.054, 5.982, 0.721], [0.482, 8.866, 7.062], [1.629, 6.367, 11.875], [0.789, 2.914, 3.363], [2.757, 12.785, 5.55], [6.721, 11.322, 6.308], [2.452, 3.92, 10.548], [9.56, 4.04, 1.429], [11.279, 4.239, 14.43], [10.635, 13.676, 6.889], [1.376, 9.147, 13.607], [11.161, 12.399, 10.866], [6.999, 4.608, 14.792], [2.99, 9.089, 8.149], [0.253, 11.477, 5.238]]}}, "run_times": ["melt and quench on a learned NEP in LAMMPS, and an anneal on PET-MAD-S 1.6, 6 runs (100 atoms): 797 to 1,268 s each on 4 vCPUs (AMD EPYC).", "r²SCAN+rVV10 relaxation in VASP, 6 runs (100 atoms): 1,145 to 1,983 s each on 16 vCPUs (AMD EPYC, Intel Xeon).", "a step, with no result, 4 runs: 60 to 135 s each on 16 vCPUs (AMD EPYC, Intel Xeon).", "r²SCAN+rVV10 elastic constants in VASP, 6 runs (100 atoms): 953 to 1,528 s each on 16 vCPUs (AMD EPYC, Intel Xeon).", "HSE06 levels in VASP, 4 runs (100 atoms): 175 to 320 s each on 16 vCPUs (AMD EPYC, Intel Xeon).", "r²SCAN optical spectrum in VASP, 4 runs (100 atoms): 408 to 884 s each on 16 vCPUs (AMD EPYC, Intel Xeon)."]}